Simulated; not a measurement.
{"formula": "CsTlCo2Cl8", "space_group": "P-1", "property": "refractive index and optical absorption", "method": {"name": "r²SCAN+U+rVV10 by independent particles, moved to HSE06's gap, without excitons, local fields, phonons or spin–orbit coupling", "program": "dft", "known_error": "We have no test on magnets, and in our tests on 54 other crystals with direct gaps over 1.2 eV, it missed the refractive index measured below the gap by 3% on average."}, "notes": ["In a magnet one shift for all transitions is crude, and those within an ion's own shell, which colour many such crystals, are missing. If p, d or f levels of Tl form a band edge, spin–orbit coupling mixes them, which can brighten a weak or forbidden transition, though not one that parity forbids.", "The onsets share the error of HSE06's gap. In our tests on 44 magnetic insulators of 3d metals, HSE06 missed the measured gap, mostly an edge of absorption, by 0.7 eV on average, and was usually too wide.", "The remaining notes are on the crystal's structure and ground state.", "In our tests on five chlorides and bromides, the gap in r²SCAN with a U was up to 1.5 eV too narrow.", "r²SCAN+U+rVV10 can choose the wrong magnetic order, or give one to a crystal that really has none.", "With a U, an order of the d orbitals can distort a crystal far more than it really does."], "values": {"refractive_index_at_long_wavelengths": 1.94, "electronic_permittivity": 3.76, "refractive_index_at_589_nm": 2.19, "refractive_index_at_589_nm_by_polarisation": {"at 24° from a": 1.94, "at 41° from c": 2.26, "at 49° from b": 2.36}, "birefringence_at_long_wavelengths": 0.024, "birefringence_at_589_nm": 0.428, "abbe_number": null, "onset_of_direct_absorption_at_1_per_μm_eV": 2.03, "onset_above_band_gap_eV": 0.0, "onset_of_direct_absorption_at_10_per_μm_eV": 2.07, "direct_absorption_at_589_nm_per_μm": 9.9, "efficiency_of_an_ideal_solar_cell_0.5_μm_thick_by_direct_absorption_percent": 22.0}, "structure": {"cell": {"a": 6.585, "b": 6.661, "c": 9.973, "alpha": 71.43, "beta": 70.85, "gamma": 61.02}, "sites": [["Cs", "1a", 0, 0, 0], ["Tl", "1h", 0.5, 0.5, 0.5], ["Co", "2i", 0.2623, 0.2521, 0.2313], ["Cl", "2i", 0.0365, 0.44, 0.6925], ["Cl", "2i", 0.1779, 0.9508, 0.3129], ["Cl", "2i", 0.3307, 0.3376, 0.9961], ["Cl", "2i", 0.4298, 0.8428, 0.685]], "relaxed_in": "r²SCAN+U+rVV10 (U = 2.3 eV on Co)", "starting_structure": "a calculated one from the Alexandria database"}, "ground_state": {"method": "r²SCAN+U+rVV10", "program": "dft", "energy_above_hull_meV_per_atom": 169, "magnetic_order": "antiferromagnetic"}, "notes_on_the_results": {"notes": ["Every transition is moved up by 0.83 eV, which makes the least direct gap 2.03 eV, as in HSE06. That is also its band gap.", "The transition across r²SCAN+U+rVV10's least direct gap is weak: its Kane energy 2|p|²/m is 0.01 eV, as a mean over polarisations. No transition at that point up to 3.0 eV higher has a mean Kane energy of 1 eV. But absorption is strong just above that gap, so the transition across the least direct gap doesn't describe the edge.", "The polarisations' onsets lie close together: their spread, from where one reaches 1 per μm to where all do, is 0.04 eV.", "Up to 9 eV, the mean ε₂, smoothed by 0.1 eV, has 6 peaks, of which the lowest in energy and the most prominent are 1.3 at 2.1 eV, 2.1 at 3.4 eV, 1.5 at 5.2 eV and 2.6 at 7.0 eV.", "Light of 589 nm lies above the direct gap, so the index there is the real part of a complex one, which we haven't tested and which can change fast with the wavelength. The mean index doesn't rise from 656 nm to 486, where it is 2.20 and 1.91, so it has no Abbe number.", "Sunlight (AM1.5G) offers 14.0 mA/cm² above the band gap of 2.03 eV, of which a film 500 nm thick on a mirror, with no reflection at its front, absorbs 13.8. With only the radiative loss of a perfect absorber with that gap, a film's efficiency would be 22.0%.", "The remaining notes are on the crystal's structure and ground state.", "The crystal's relaxation began in space group R-3 with 12 atoms in the primitive cell, and didn't keep that symmetry."]}, "run_times": {"this_property": ["HSE06 single point with band energies (24 atoms, 12 k-points, bands at 7 k-points, spin-polarised): 82 s on 32 vCPUs (Intel Xeon).", "r²SCAN+U+rVV10 single point with independent-particle optics (24 atoms, 60 k-points, 30-point k-mesh for the optics, 257 bands, k·p interpolation between the k-points, spin-polarised): 4.9 min on 16 vCPUs (Intel Xeon).", "r²SCAN+U+rVV10 single point with independent-particle optics (24 atoms, 60 k-points, 1 k-point for the optics, 58 empty bands, spin-polarised): 2.4 min on 16 vCPUs (Intel Xeon).", "Together these used 2.7 vCPU-hours."]}}